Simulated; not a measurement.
{"formula": "Ti6C3ON2", "space_group": "C2/m", "property": "relaxed structure and formation energy", "method": {"name": "r²SCAN", "program": "dft", "known_error": "On compounds other than oxides and halides in our tests, it missed measured formation enthalpies by 0.06 eV per atom and volumes by 1.6% on average. Its competing phases and elements may have used any of our builds. Put on one zero, their energies agreed within 0.13 meV per atom in nine of ten, but about one magnetic run in fifty ended in another state."}, "notes": ["A learned potential took the relaxation's first steps, and DFT finished it. No distortion of lower symmetry was looked for, except any that an order of spins or orbitals brings, so the crystal may be unstable against one.", "The hull is built from a list of measured and predicted phases of these elements, in the same method. Most of those were relaxed by a learned potential and then loosely by DFT, which in a few left the potential's cell as it was.", "In our tests the cohesive energies of 22 transition metals missed by 0.4 eV per atom on average, and a compound carries its elements' errors in proportion.", "The states at the Fermi level are averaged over about 0.1 eV.", "A label such as Ti1 counts that element's sites, in the structure's order.", "The formation energy is relative to ω-Ti (lower in r²SCAN than its usual form), graphite, O₂ molecules and N₂ molecules.", "Our list of phases has no other structure of this formula, so none was compared."], "structure": {"cell": {"a": 13.251, "b": 3.021, "c": 6.079, "beta": 103.71}, "sites": [["Ti", "4i", 0.1671, 0, 0.0835], ["Ti", "4i", 0.1717, 0, 0.5846], ["Ti", "4i", 0.4987, 0, 0.7642], ["C", "2a", 0, 0, 0], ["C", "4i", 0.3337, 0, 0.6657], ["O", "2c", 0, 0, 0.5], ["N", "4i", 0.3345, 0, 0.1702]], "relaxed_in": "r²SCAN", "before_relaxation": {"source": "a calculated one from the Alexandria database", "space_group": "C2/m", "cell": {"a": 13.313, "b": 3.033, "c": 6.097, "beta": 103.66}, "sites": [["Ti", "4i", 0.1669, 0, 0.0831], ["Ti", "4i", 0.1717, 0, 0.5849], ["Ti", "4i", 0.4987, 0, 0.7637], ["C", "2a", 0, 0, 0], ["C", "4i", 0.3339, 0, 0.6658], ["O", "2c", 0, 0, 0.5], ["N", "4i", 0.3345, 0, 0.1701]]}}, "values": {"formation_energy_eV_per_atom": -1.659, "energy_above_hull_meV_per_atom": 4, "cohesive_energy_eV_per_atom": 6.94, "band_gap_eV": 0.0, "states_at_fermi_level_per_eV_per_atom": 0.32, "unenhanced_sommerfeld_coefficient_mJ_per_K2_per_mol_of_atoms": 0.75, "density_g_per_cm3": 5.16, "volume_Å3_per_atom": 9.85, "magnetic_order": "none", "dimensions_of_bonding": 3, "is_polar": false, "nearest_neighbours_Å": {"Ti–C": 2.08, "Ti–N": 2.14, "Ti–O": 2.21}, "neighbours": {"Ti1": "3 C at 2.15 Å and 3 N at 2.16 Å [TiC₃N₃ octahedron]", "Ti2": "3 C (1 at 2.09 and 2 at 2.13 Å), 2 N at 2.14 Å and 1 O at 2.21 Å [TiC₃N₂O octahedron]", "Ti3": "3 C (2 at 2.08 and 1 at 2.12 Å), 1 N at 2.15 Å and 2 O at 2.21 Å [TiC₃NO₂ octahedron, angles 86 to 93°]", "C1": "6 Ti (4 at 2.08 and 2 at 2.15 Å)", "C2": "6 Ti at 2.09 to 2.15 Å", "O": "6 Ti at 2.21 Å", "N": "6 Ti (2 at 2.14, 1 at 2.15 and 3 at 2.16 Å)"}, "shortest_distances_of_other_pairs_Å": {"Ti–Ti": 2.86}, "lowest_mixture_of_other_formulas": [{"formula": "Ti2CN", "space_group": "I4_1/amd", "share_of_atoms": 0.333, "formation_energy_eV_per_atom": -1.506, "structure_is_from": "our own calculations"}, {"formula": "Ti3C2O", "space_group": "C2/m", "share_of_atoms": 0.333, "formation_energy_eV_per_atom": -1.662, "structure_is_by_analogy": true}, {"formula": "Ti6C2ON3", "space_group": "C2/m", "share_of_atoms": 0.333, "formation_energy_eV_per_atom": -1.819, "structure_is_from": "Alexandria"}], "energy_above_that_mixture_meV_per_atom": 4}, "notes_on_the_results": {"notes": ["Through its 3 C and 3 N, Ti1 shares edges with 12 Ti, and corners with 6 Ti (Ti–C/N–Ti 177 to 180°). Through its 3 C, 1 O and 2 N, Ti2 shares edges with 12 Ti, and corners with 6 Ti (Ti–C/N/O–Ti 177 to 180°). Through its 3 C, 2 O and 1 N, Ti3 shares edges with 12 Ti, and corners with 6 Ti (Ti–C/N/O–Ti 177 to 180°).", "The relaxed crystal is itself among the listed phases, one from Alexandria.", "No lower state came from starting with parallel spins."]}, "run_times": {"relaxation_and_ground_state": ["The learned potential PET-MAD, first guess at the structure, which DFT may not use (12 atoms): 14 s on 4 vCPUs (AMD EPYC).", "r²SCAN single point, 2 runs (12 atoms): 9 s (288 k-points, light settings) and 11 s (96 k-points, spin-polarised) on 4 vCPUs (AMD EPYC).", "r²SCAN single point, 3 runs (12 atoms): from 8 s (288 k-points, spin-polarised, light settings) to 11 s (756 k-points) on 16 vCPUs (AMD EPYC), summing to 28 s.", "r²SCAN relaxation, 2 runs (12 atoms): 14 s (288 k-points, 6 steps) and 17 s (756 k-points, 5 steps) on 16 vCPUs (AMD EPYC).", "r²SCAN single point with band energies (12 atoms, 450 k-points, bands at 477 k-points): 10 s on 16 vCPUs (AMD EPYC).", "Together these used 21 vCPU-minutes."]}}